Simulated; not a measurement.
{"formula": "Hf4NbZn3", "space_group": "P4/mmm", "property": "relaxed structure and formation energy", "method": {"name": "r²SCAN", "program": "dft", "known_error": "On alloys and other crystals with few anions or none in our tests, it missed measured formation enthalpies by 0.05 eV per atom and volumes by 1.5% on average. Its competing phases and elements may have used any of our builds. Put on one zero, their energies agreed within 0.13 meV per atom in nine of ten, but about one magnetic run in fifty ended in another state."}, "notes": ["A learned potential took the relaxation's first steps, and DFT finished it. No distortion of lower symmetry was looked for, except any that an order of spins or orbitals brings, so the crystal may be unstable against one.", "The values with spin–orbit coupling rest on a further run, with no atom moved. All the others leave it out.", "The hull is built from a list of measured and predicted phases of these elements, in the same method. Most of those were relaxed by a learned potential and then loosely by DFT, which in a few left the potential's cell as it was.", "In our tests the cohesive energies of 22 transition metals missed by 0.4 eV per atom on average, and a compound carries its elements' errors in proportion.", "The states at the Fermi level are averaged over about 0.1 eV.", "A label such as Hf1 counts that element's sites, in the structure's order.", "The formation energy is relative to hcp Hf, bcc Nb and hcp Zn.", "Our list of phases has no other structure of this formula, so none was compared."], "caution": "Some of these results are doubtful; see the notes after them.", "structure": {"cell": {"a": 3.327, "c": 13.278}, "sites": [["Hf", "2g", 0, 0, 0.1299], ["Hf", "2g", 0, 0, 0.3776], ["Nb", "1c", 0.5, 0.5, 0], ["Zn", "1d", 0.5, 0.5, 0.5], ["Zn", "2h", 0.5, 0.5, 0.2554]], "relaxed_in": "r²SCAN", "before_relaxation": {"source": "a calculated one from the Alexandria database", "space_group": "P4/mmm", "cell": {"a": 3.356, "c": 13.267}, "sites": [["Hf", "2g", 0, 0, 0.1287], ["Hf", "2g", 0, 0, 0.3772], ["Nb", "1c", 0.5, 0.5, 0], ["Zn", "1d", 0.5, 0.5, 0.5], ["Zn", "2h", 0.5, 0.5, 0.2548]]}}, "values": {"formation_energy_eV_per_atom": -0.158, "energy_above_hull_meV_per_atom": 41, "cohesive_energy_eV_per_atom": 4.7, "band_gap_eV": 0.0, "states_at_fermi_level_per_eV_per_atom": 0.81, "unenhanced_sommerfeld_coefficient_mJ_per_K2_per_mol_of_atoms": 1.9, "density_g_per_cm3": 11.33, "volume_Å3_per_atom": 18.37, "magnetic_order": "none", "formation_energy_with_spin_orbit_eV_per_atom": -0.16, "band_gap_with_spin_orbit_eV": 0.0, "states_at_fermi_level_with_spin_orbit_per_eV_per_atom": 0.79, "dimensions_of_bonding": 3, "is_polar": false, "nearest_neighbours_Å": {"Hf–Zn": 2.86, "Hf–Nb": 2.92}, "neighbours": {"Hf1": "4 Zn at 2.88 Å, 4 Nb at 2.92 Å and 6 Hf (1 at 3.29, 4 at 3.33 and 1 at 3.45 Å)", "Hf2": "8 Zn at 2.86 Å and 6 Hf (1 at 3.25, 1 at 3.29 and 4 at 3.33 Å)", "Nb": "8 Hf at 2.92 Å, 4 Nb at 3.33 Å and 2 Zn at 3.39 Å", "Zn1": "8 Hf at 2.86 Å and 6 Zn (2 at 3.25 and 4 at 3.33 Å)", "Zn2": "8 Hf (4 at 2.86 and 4 at 2.88 Å), 5 Zn (1 at 3.25 and 4 at 3.33 Å) and 1 Nb at 3.39 Å"}, "lowest_mixture_of_other_formulas": [{"formula": "Hf2Zn", "space_group": "I4/mmm", "share_of_atoms": 0.75, "formation_energy_eV_per_atom": -0.202, "structure_is_from": "the Materials Project"}, {"formula": "Nb6Zn7", "space_group": "R-3m", "share_of_atoms": 0.232, "formation_energy_eV_per_atom": -0.204, "structure_is_from": "the Materials Project"}, {"formula": "Nb", "share_of_atoms": 0.018}], "energy_above_that_mixture_meV_per_atom": 41}, "notes_on_the_results": {"notes": ["In a separate calculation of its elastic constants at 0 K, a strain lowered the structure's energy, so it came out mechanically unstable. These values are for it undistorted.", "No lower state came from starting with parallel or opposed spins."]}, "run_times": {"relaxation_and_ground_state": ["The learned potential PET-MAD, first guess at the structure, which DFT may not use (8 atoms): 9 s on 4 vCPUs (AMD EPYC).", "r²SCAN single point, 9 runs: from 11 s (8 atoms, 256 k-points, light settings) to 45 s (16 atoms, 128 k-points, spin-polarised, light settings) on 4 vCPUs (AMD EPYC), summing to 4.2 min.", "r²SCAN single point (16 atoms, 128 k-points, spin-polarised, light settings): 19 s on 16 vCPUs (AMD EPYC).", "r²SCAN relaxation (8 atoms, 256 k-points, 6 steps): 30 s on 4 vCPUs (AMD EPYC).", "r²SCAN single point with band energies (8 atoms, 288 k-points, bands at 169 k-points): 26 s on 4 vCPUs (AMD EPYC).", "r²SCAN single point with density of states (8 atoms, 144 k-points, 1,152-point k-mesh for the density of states): 16 s on 4 vCPUs (AMD EPYC).", "r²SCAN+SOC single point with density of states (8 atoms, 144 k-points, 1,152-point k-mesh for the density of states): 17 s on 16 vCPUs (AMD EPYC).", "Together these used 32 vCPU-minutes."]}}